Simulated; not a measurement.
{"formula": "Cs2NaVBr6", "space_group": "Fm-3m", "property": "refractive index and optical absorption", "method": {"name": "r²SCAN+U+rVV10 by independent particles, moved to HSE06's gap, without excitons, local fields, phonons or spin–orbit coupling", "program": "dft", "known_error": "We have no test on magnets, and in our tests on 54 other crystals with direct gaps over 1.2 eV, it missed the refractive index measured below the gap by 3% on average."}, "notes": ["In a magnet one shift for all transitions is crude, and those within an ion's own shell, which colour many such crystals, are missing. Its magnetic order, with its orbitals, has less symmetry than the given structure, and so adds to any difference between polarisations. Domains, or warmth, would average that part out.", "The onsets share the error of HSE06's gap. In our tests on 44 magnetic insulators of 3d metals, HSE06 missed the measured gap, mostly an edge of absorption, by 0.7 eV on average, and was usually too wide.", "The remaining notes are on the crystal's structure and ground state.", "In our tests on five chlorides and bromides, the gap in r²SCAN with a U was up to 1.5 eV too narrow.", "r²SCAN+U+rVV10 can choose the wrong magnetic order, or give one to a crystal that really has none."], "caution": "Some of these results are doubtful; see the notes after them.", "structure": {"cell": {"a": 10.828}, "sites": [["Cs", "8c", 0.25, 0.25, 0.25], ["Na", "4a", 0, 0, 0], ["V", "4b", 0.5, 0.5, 0.5], ["Br", "24e", 0.2644, 0, 0]], "relaxed_in": "r²SCAN+U+rVV10 (U = 1 eV on V)", "starting_structure": "a calculated one from the Open Quantum Materials Database"}, "values": {"refractive_index_at_long_wavelengths": 1.85, "electronic_permittivity": 3.41, "refractive_index_at_589_nm": 1.91, "abbe_number": null, "onset_of_direct_absorption_at_1_per_μm_eV": 2.7, "onset_above_band_gap_eV": 0.06, "onset_of_direct_absorption_at_10_per_μm_eV": 4.41, "direct_absorption_at_589_nm_per_μm": 0, "efficiency_of_an_ideal_solar_cell_0.5_μm_thick_by_direct_absorption_percent": 7.4}, "ground_state": {"method": "r²SCAN+U+rVV10", "program": "dft", "energy_above_hull_meV_per_atom": 2, "magnetic_order": "ferromagnetic", "kind_of_order_is_decided_in_this_method": false}, "notes_on_the_results": {"notes": ["Every transition is moved up by 1.14 eV, which makes the least direct gap 2.66 eV, as in HSE06. The band gap in HSE06 is 2.63 eV, and without a phonon or the flip of a spin nothing is absorbed between the two.", "The transition across r²SCAN+U+rVV10's least direct gap, at X, is forbidden or nearly so: its Kane energy 2|p|²/m is under 0.01 eV. No transition at that point up to 3.0 eV higher has a mean Kane energy of 1 eV.", "The polarisations' onsets lie close together: their spread, from where one reaches 1 per μm to where all do, is 0.03 eV.", "Up to 10 eV, the mean ε₂, smoothed by 0.1 eV, has 5 peaks, of which the lowest in energy and the most prominent are 0.74 at 3.3 eV, 2.0 at 4.7 eV, 2.7 at 6.3 eV and 4.4 at 8.9 eV.", "The mean index rises by 0.0761 from 656 to 486 nm, for an Abbe number of 12.0, which doesn't count, since the crystal absorbs at or near those wavelengths.", "Sunlight (AM1.5G) offers 4.7 mA/cm² above the band gap of 2.63 eV, of which a film 500 nm thick on a mirror, with no reflection at its front, absorbs 3.5. With only the radiative loss of a perfect absorber with that gap, a film's efficiency would be 7.4%.", "The order of its spins splits polarisations that the given structure makes alike, so the spread of the onsets is unsure, and the birefringence may owe something to that order.", "The remaining notes are on the crystal's structure and ground state.", "The magnetic order is undecided, since the lowest states are too close to rank with confidence. The spins lie 7.7 Å or more apart and hardly couple, so they would be paramagnetic at all but the lowest temperatures.", "The gap depends on the order: in r²SCAN+U+rVV10 and on the same k-points, another state, with opposed spins and no net moment, has a gap that is 0.13 eV wider."]}, "run_times": {"this_property": ["HSE06 single point with band energies (10 atoms, 3×3×3 k-mesh, bands at 3 k-points, spin-polarised): 23 s on 16 vCPUs (Intel Xeon).", "r²SCAN+U+rVV10 single point with independent-particle optics (10 atoms, 128 k-points, 103 bands, k·p interpolation between the k-points, spin-polarised): 77 s on 4 vCPUs (Intel Xeon).", "r²SCAN+U+rVV10 single point with independent-particle optics (10 atoms, 128 k-points, 1 k-point for the optics, 25 empty bands, spin-polarised): 25 s on 16 vCPUs (Intel Xeon).", "Together these used 18 vCPU-minutes."]}}